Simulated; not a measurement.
{"formula": "SrIrAl11", "space_group": "C2/m", "property": "Bader charges", "method": {"name": "r²SCAN, with Bader's analysis of the density", "program": "our DFT code", "known_error": "In our tests on over 100 crystals, our DFT code's and VASP's mean charges of an element differed by 0.01 e in the median, and by about 0.3 e at most, in perchlorates, where our DFT code's match a calculation with all the electrons."}, "notes": ["Sites are numbered by element in the order of the structure's list, and are given only where an element's atoms differ by 0.05 e or more.", "A Bader charge is not an oxidation state: in a salt it's usually smaller, and in an alloy it also counts how the atoms share the space.", "Our own script averages the atoms' charges, and gives any maximum of the density on a bond between two like atoms of a non-metal or metalloid to those atoms.", "Electrons between the atoms, as in an electride, count as an atom's unless the density has a maximum there.", "The values leave out spin–orbit coupling."], "structure": {"cell": {"a": 5.205, "b": 12.768, "c": 7.215, "beta": 110.21}, "sites": [["Sr", "2a", 0, 0, 0], ["Ir", "2d", 0, 0.5, 0.5], ["Al", "2c", 0, 0, 0.5], ["Al", "4e", 0.25, 0.25, 0], ["Al", "8j", 0.1113, 0.3887, 0.2333], ["Al", "8j", 0.182, 0.1748, 0.36]], "relaxed_in": "r²SCAN", "starting_structure": "a calculated one from the Alexandria database"}, "values": {"mean_charges_e": {"Sr": 1.26, "Ir": -4.96, "Al": 0.34}, "charges_of_unlike_sites_e": {"Al1": 1.05, "Al2": -0.11, "Al3": 0.25, "Al4": 0.46}, "mean_basin_volumes_Å3": {"Sr": 17.9, "Ir": 38.4, "Al": 15.3}}, "ground_state": {"method": "r²SCAN", "program": "our DFT code", "energy_above_hull_meV_per_atom": 65, "magnetic_order": "none"}, "run_times": {"this_property": ["Our DFT code, r²SCAN single point with Bader charges (13 atoms, 384 k-points): 23 s on 16 vCPUs (AMD EPYC)."]}}